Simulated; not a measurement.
{"formula": "Y3ScO6", "space_group": "Ia-3", "property": "core-level binding energy in X-ray photoemission", "of": {"line": "Y 3d5/2"}, "method": {"name": "HSE06 without the valence electrons' spin–orbit coupling, with a core electron taken out of one atom in a supercell of 40 atoms, and the valence electrons relaxed (ΔSCF)", "program": "dft", "known_error": "In our tests without moments, this calculation in HSE06 put 15 measured lines of elements past Ti too low by 0.4 to 2.8 eV, so only differences between one element's crystals should be set against measurements."}, "notes": ["The hole leaves the supercell charged. The DFT code adds 0.65 eV for its periodic images, with the electrons' permittivity of 3.9 that it gives in r²SCAN.", "Counted from the valence band's top, an energy tells as much of that top as of the atom's charge, and a spectrum that is counted from the Fermi level would lie higher.", "The energies are the calculation's own, with no measured line to set their scale. In the supercell, the DFT code's search for a lower state of the electrons was off. Satellites, vibrations and surfaces are left out.", "The remaining notes are on the crystal's structure and ground state.", "The gap in r²SCAN is typically 20 to 30% too narrow, by our tests."], "caution": "The crystal's structure or ground state is in some doubt; see the notes after the results.", "values": {"binding_energy_from_the_valence_band_top_eV": 152.71, "counted_from": "the valence band's top"}, "structure": {"cell": {"a": 10.421}, "sites": [["Y", "24d", 0.2856, 0, 0.25], ["Sc", "8a", 0, 0, 0], ["O", "48e", 0.0921, 0.1357, 0.6277]], "relaxed_in": "r²SCAN", "starting_structure": "an ordered model of a disordered alloy, made by putting other elements into a structure from the Materials Project or the Crystallography Open Database and relaxing it with the learned potential PET-OMat"}, "ground_state": {"method": "r²SCAN", "program": "dft", "energy_above_hull_meV_per_atom": 29, "magnetic_order": "none"}, "notes_on_the_results": {"notes": ["The same calculation in plain r²SCAN gives 154.74 eV. Part of that difference is the core's own, and alike in all of the element's crystals.", "The remaining notes are on the crystal's structure and ground state.", "The crystal lies 29 meV per atom above another structure of this formula, one built by analogy with a form of Ho₃ScO₆, in space group R-3."]}, "run_times": {"this_property": ["HSE06 single point (40 atoms, 2×2×2 k-mesh): 23 s on 16 vCPUs (AMD EPYC).", "r²SCAN DFPT permittivity and Born charges with their ground state (40 atoms, 3×3×3 k-mesh, further k-points of its own for the field's response): 36 s on 16 vCPUs (AMD EPYC).", "pydefect, image-charge correction: 2 s on 4 vCPUs (AMD EPYC).", "HSE06 ΔSCF core-level binding energy from a ground state and a spin-polarised core-hole run (40 atoms, 2×2×2 k-mesh): 8.4 min on 16 vCPUs (AMD EPYC).", "r²SCAN single point (40 atoms, 2×2×2 k-mesh): 13 s on 4 vCPUs (AMD EPYC).", "r²SCAN ΔSCF core-level binding energy from a ground state and a spin-polarised core-hole run (40 atoms, 2×2×2 k-mesh): 23 s on 16 vCPUs (AMD EPYC).", "Together these used 2.6 vCPU-hours."]}}